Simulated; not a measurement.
{"material": "amorphous Si₈₇Al₁₃ oxide", "nominal_atomic_percent": {"Al": 4.43, "O": 65.93, "Si": 29.64}, "how_its_cells_were_made": "The learned potential PET-MAD-S 1.6 cooled 6 melts of about 99 atoms (starting temperature 4200 to 4500 K) at 92 to 99 K/ps, with its pressure corrected to DFT's, to 45% of their starting temperature, and then to 300 K in a few ps. VASP, in r²SCAN+rVV10 without spin, then relaxed each glass's atoms and volume at 0 K. Springs kept the hot anions from pairing. So fast a quench leaves more disorder than a real glass has, and the composition may really crystallise or unmix.", "cell": "Number 2 of 6. One cell's values scatter about the glass's.", "atoms_in_the_cell": {"Al": 4, "O": 64, "Si": 29}, "structure": {"method": "A learned potential's quench, last relaxed in r²SCAN+rVV10 by our DFT code.", "cubic_cell_side_angstrom": 11.189, "positions_angstrom": {"Al": [[8.68, 5.14, 3.92], [2.46, 2.99, 5.87], [0.68, 0.13, 4.88], [3.61, 5.38, 4.9]], "O": [[10.25, 5.83, 4.31], [1.39, 1.11, 8.06], [8.04, 2.02, 0.95], [0.96, 3.44, 7.06], [4.64, 8.51, 7.98], [10.38, 10.52, 9.03], [1.96, 3.12, 2.34], [4.6, 5.84, 0.32], [10.89, 0.03, 6.44], [0.58, 6.17, 6.78], [0.7, 2.81, 0.09], [10.62, 10.57, 0.56], [9.7, 8.53, 3.81], [9.54, 4.13, 0.67], [8.37, 3.74, 2.98], [6.85, 4.35, 0.87], [2.02, 0.72, 1.38], [9.25, 8.65, 10.47], [8.41, 2.3, 9.53], [8.31, 6.22, 9.62], [4.55, 4.14, 2.24], [6.72, 6.09, 7.44], [4.61, 8.31, 10.75], [0.1, 7.11, 9.14], [0.44, 7.19, 2.5], [6.97, 8.08, 5.83], [8.8, 6.52, 2.5], [8.29, 11.1, 10.58], [7.32, 7.41, 0.5], [11.02, 8.74, 7.11], [6.12, 1.54, 10.43], [2.56, 5.93, 3.66], [4.4, 0.09, 0.58], [10.5, 3.89, 9.4], [6.12, 6.27, 2.46], [7.91, 10.28, 4.8], [3.02, 7.55, 1.65], [4.08, 1.62, 2.72], [7.29, 8.68, 2.81], [3.65, 1.24, 9.46], [4.22, 9.22, 5.38], [0.1, 10.72, 3.37], [8.52, 4.27, 7.78], [8.64, 9.83, 7.21], [2.42, 7.1, 10.41], [3.45, 3.54, 4.45], [10.02, 2.12, 7.49], [2.3, 10.87, 4.99], [0.96, 1.85, 5.42], [1.85, 5.16, 8.87], [0.5, 5.43, 11.13], [3.5, 10.75, 7.46], [3.69, 10.24, 2.86], [3.5, 2.13, 6.92], [10.82, 1.59, 2.03], [2.76, 4.83, 6.35], [9.29, 6.79, 7.34], [6.09, 10.36, 6.76], [7.5, 5.63, 4.99], [5.39, 10.45, 9.53], [4.99, 6.24, 5.38], [6.87, 8.36, 9.32], [8.9, 10.75, 2.46], [2.15, 8.47, 3.96]], "Si": [[4.85, 0.55, 10.29], [9.66, 10.23, 10.47], [10.21, 10.1, 7.46], [3.03, 1.03, 7.97], [5.34, 8.85, 9.41], [1.09, 2.06, 1.46], [1.49, 4.96, 7.33], [9.35, 3.13, 8.55], [7.97, 7.67, 10.26], [8.18, 5.83, 8.04], [8.47, 9.57, 3.48], [3.11, 9.71, 4.29], [4.58, 9.73, 6.87], [5.54, 5.13, 1.43], [3.53, 0.33, 1.9], [7.7, 1.41, 10.67], [2.04, 7.24, 2.92], [0.34, 1.78, 7.01], [10.24, 7.08, 3.32], [10.87, 4.04, 10.96], [8.2, 3.56, 1.4], [3.5, 3.11, 2.88], [10.43, 11.18, 2.09], [1.2, 6.22, 9.91], [7.39, 9.6, 6.18], [10.82, 7.21, 7.59], [6.49, 6.51, 5.87], [7.35, 7.25, 2.08], [3.67, 7.18, 0.22]]}}, "density": {"method": "The volume that VASP's r²SCAN+rVV10 gave after the learned potential's quench.", "known_error": "It was 4% from the measured density (root mean square) in 45 oxide glasses and dense films.", "g_per_cm3": 2.31}, "thermal_conductivity": {"method": "Calculated by the harmonic theory of Allen and Feldman, in r²SCAN+rVV10 without spin, by our plane-wave PAW DFT code. That relaxed the cell's atoms again at its volume, to 0.003 eV/Å, and found its force constants by perturbation theory, at 500 eV and Γ. They were interpolated to 4×4×4 wavevectors, with the long-ranged forces of the Born charges. A mode's diffusivity sums its couplings to the others by the heat flux, and we gave that sum's delta function a Gaussian's standard deviation of 1.6 meV, which is four spacings of the lower half of the modes. The modes have Bose–Einstein statistics, and the structure is frozen at every temperature. Anharmonicity, the long free paths of sound waves, any electrons' heat and a film's interfaces are left out.", "known_error": "It usually reads low, and it failed its check on films. For about 55 bulk oxide glasses at room temperature, it gave a median 0.8 of the measured value, and 0.65 to 1.1 for eight in ten. About a quarter of those were measured as diffusivities, which we multiplied by our own heat capacities. For 19 oxide and nitride films the median was 0.8 too, but that range was 0.5 to 1.6, and it predicted the changes between one laboratory's films no better than assuming none. In–Zn and In–Ga–Zn oxides read 0.45 to 0.75, and no oxide of Hf or Zr could be checked. Other temperatures are nearly unchecked, and the cold values can be much lower still, as Si₃N₄'s was at 100 K.", "at_300_k_w_per_m_k": 0.963, "along_x_y_and_z_at_300_k_w_per_m_k": [1.02, 0.955, 0.913], "by_temperature_w_per_m_k": {"100 K": 0.463, "150 K": 0.656, "200 K": 0.791, "250 K": 0.89, "300 K": 0.963, "400 K": 1.06, "500 K": 1.13, "600 K": 1.17}}, "dielectric_response": {"method": "Perturbation theory in r²SCAN+rVV10 by our DFT code, on a shifted 2×2×2 mesh, with the ions' part from the harmonic modes at Γ. One soft mode can dominate that part in a cell.", "known_error": "These weren't themselves checked against measurements. In 356 oxide cells both constants were a median 2% above those of a method in VASP, whose static constant erred by about 25% against measured oxides. That one was 1.6 to 1.8 times too high for five of nine films with much La or Zr, and only 0.4 to 0.6 of the four highest measured constants, those of Nb₂O₅, SrTa₂O₆, LaLuO₃ and a bismuth borate.", "electronic_dielectric_constant": 2.2, "static_dielectric_constant": 4.11, "mean_born_charges_e": {"Al": 2.63, "O": -1.62, "Si": 3.21}}, "run_times": ["r²SCAN+rVV10 relaxation, perturbation theory with a field and Allen–Feldman sums in our DFT code (97 atoms): 459 s on 16 vCPUs (AMD EPYC)."]}